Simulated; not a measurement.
{"formula": "Ba2Ag4SbAs3", "space_group": "P-4m2", "property": "optical response and colour of a metal", "method": {"name": "r²SCAN", "program": "dft", "known_error": "In our tests on 21 metals, its reflectance near 633 nm missed the measured one by 4 percentage points in the median, but by 19 to 28 in copper, TiN and AuAl₂, and in an earlier test by 38 in VN."}, "notes": ["The spectrum is that of independent particles, without local fields or spin–orbit coupling. The free electrons' damping isn't calculated, but taken as 0.1 eV. The transitions between bands are smeared by 0.1 eV, and their lifetimes, which would smooth peaks and dips, are left out.", "A reflectance is a flat surface's at normal incidence, and the colour is that of its mirror reflection in daylight. They and ε are means over polarisations. The film is free-standing and has that mean ε, and the sunlight is AM1.5G. The sphere is far smaller than the wavelength, and a value for a range is a mean over photon energy. The dip is the lowest clear local minimum from 390 to 750 nm, and its place is only rough.", "r²SCAN puts the filled d bands of Ag too high, so any transitions from them begin too low, in a true metal by some tenths of an eV.", "The lowest plasmon is taken as the first energy at which ε₁ rises through zero with an ε₂ under 2, or under 5 if that zero is sharp. The strongest peak of energy loss can lie far higher."], "structure": {"cell": {"a": 4.631, "c": 11.355}, "sites": [["Ba", "2g", 0, 0.5, 0.2362], ["Ag", "1a", 0, 0, 0], ["Ag", "1b", 0.5, 0.5, 0], ["Ag", "2g", 0, 0.5, 0.6393], ["Sb", "1c", 0.5, 0.5, 0.5], ["As", "1d", 0, 0, 0.5], ["As", "2g", 0, 0.5, 0.8685]], "relaxed_in": "r²SCAN", "starting_structure": "a calculated one from the Alexandria database"}, "values": {"unscreened_plasma_energy_of_free_electrons_eV": 3.93, "least_unscreened_plasma_energy_over_polarisations_eV": 1.36, "polarisation_of_plasmon_and_onset": "across c", "lowest_plasmon_eV": 1.8, "interband_onset_eV": null, "width_of_clear_window_above_plasmon_eV": 0.0, "reflectance_percent": {"450 nm": 40, "550 nm": 36, "633 nm": 27, "650 nm": 25}, "permittivity_at_633_nm": {"ε1": 8.8, "ε2": 4.5}, "dip_in_reflectance": {"wavelength_nm": 660, "reflectance_percent": 24}, "interband_ε2": {"0.5 eV": 37, "0.75 eV": 18, "1 eV": 9.8, "1.25 eV": 6.5, "1.5 eV": 4.6, "2 eV": 5.1, "3 eV": 13, "5 eV": 7.3}, "colour_CIELAB": {"L*": 66, "a*": -6, "b*": -6, "C*": 8}, "sunlight_absorbed_by_an_opaque_piece_percent": 52, "daylight_through_a_10_nm_film_percent": 39, "width_of_hyperbolic_range_eV": 0.8, "absorption_of_a_small_sphere_in_water_um2_per_um3": {"400 to 700 nm": 14, "700 to 1350 nm": 12}, "mean_interband_ε2_from_800_to_2500_nm": 13}, "ground_state": {"method": "r²SCAN", "program": "dft", "energy_above_hull_meV_per_atom": 37, "magnetic_order": "none"}, "notes_on_the_results": {"notes": ["The free electrons' plasma energy is 3.93 eV (4.7 across c and 1.4 along c). The plasmon is given for light polarised across c, where the crystal conducts best. With the transitions between bands, the lowest plasmon lies at 1.80 eV, where that polarisation's ε₁ rises through zero and ε₂, with the free electrons' part, is 3.2. With such a loss a zero counts only if its width is under a fifth of its energy, and this one's width is 0.29 eV, which depends on the assumed damping. By axis, the lowest plasmons are: 1.80 eV across c and none under 8 eV (a zero at 0.57 eV is too damped) along c.", "Up to 8 eV, the mean ε₂ of the transitions between bands has a local peak of 13 at 3.0 eV. For light polarised across c, the ε₂ of the transitions between bands is already over 1 at 0.3 eV, the lowest energy that is looked at, so no onset is given. It is over 1 at the plasmon, so no clear window, in which it would stay under 1, opens there.", "At 633 nm, by axis, ε is 3.6 + 3.9i across c and 19 + 5.8i along c. Depending on the polarisation, it reflects 20% across c and 41% along c, a contrast of 21 points.", "Between 0.5 and 5 eV, a small sphere of it in water absorbs with its most prominent peak at 1.67 eV, where its cross-section for each volume is 33 μm² per μm³ and ε is −2.9 + 3.7i for the polarisation that absorbs most. By 5 eV that cross-section has risen further, to 63. The sphere's plasmon needs ε₁ near −3.5 and a small ε₂.", "From 0.82 eV to 1.62 eV the crystal is hyperbolic: ε₁ is negative for one polarisation and positive for another, and in both larger in size than ε₂. The loss matters least at 1.08 eV, where ε is −21 + 12i across c and 10 + 4.1i along c. Its lower end is set by the positive ε₁, and just beyond it ε is 5.9 + 6.1i along c. Its upper end is set by the negative ε₁, and just beyond it ε is −3.8 + 3.9i across c."]}, "run_times": {"this_property": ["r²SCAN single point with independent-particle optics (10 atoms, 256 k-points, 128-point k-mesh for the optics, 158 bands, k·p interpolation between the k-points): 2.3 min on 4 vCPUs (AMD EPYC)."]}}